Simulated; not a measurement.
{"formula": "Ni2MnGe", "space_group": "Fm-3m", "property": "orbital make-up of the electronic states", "method": {"name": "r²SCAN, with Löwdin's projections of the states", "program": "our DFT code", "known_error": "In our tests on 61 crystals, our DFT code and VASP agreed within 0.05 eV on a centre and 1 point on a share nine times in ten, but another choice of orbitals often changes a share by 10 to 60% of itself, and typically moves a centre by 0.1 eV, or by 0.3 for an early metal's d and 0.7 for a metal's p."}, "notes": ["Our DFT code projects the states on free atoms' orbitals, made orthogonal by Löwdin's method, and our own script averages over energy, so counts and shares are approximate.", "A shell's centre is the mean energy of the middle 80% of its filled states, over all its element's atoms, and its marks are the means around their 10% and 90% points. Its count includes its share of the bonds, so a formally empty shell has one too.", "Energies are from the Fermi level, and states are counted down to −12 eV, or −17 for Ge 4s and Ge 4p. A shell may have gaps between its marks, so its centre is a mean and needn't be a level. Weight in a distant band can pull a mark far out, and the centre too.", "Densities of states are of both spins, and are converged to about 5%, except beside narrow peaks and in dips. Those at the Fermi level are averaged over about 0.1 eV, so beside a steep edge they take in its tail.", "The rest of the states lies in shells that aren't named, such as most elements' outer s, or in no orbital, as between the atoms. Most metals' empty p shells aren't projected on, so their neighbours' counts and shares take in part of that weight.", "The remaining notes are on the crystal's structure and ground state.", "r²SCAN can give a metal moments that are too large, or that the real one lacks, and can choose the wrong order."], "values": {"filled_shells": {"Ni 3d": {"electrons_per_atom": 8.9, "centre_eV": -2.29, "lower_mark_eV": -4.2, "upper_mark_eV": -0.9}, "Mn 3d": {"electrons_per_atom": 5.6, "centre_eV": -3.09, "lower_mark_eV": -5.1, "upper_mark_eV": -1.3}, "Ge 4s": {"electrons_per_atom": 1.5, "centre_eV": -10.16, "lower_mark_eV": -11.5, "upper_mark_eV": -4.9}, "Ge 4p": {"electrons_per_atom": 3.4, "centre_eV": -4.75, "lower_mark_eV": -6.9, "upper_mark_eV": -1.4}}, "states_at_the_fermi_level_per_eV_per_atom": 0.52, "mean_states_per_eV_per_atom_in_ranges_from_the_fermi_level": {"−1.5 to 0 eV": 0.85, "−0.3 to 0 eV": 0.63, "0 to 0.3 eV": 0.49, "0 to 1.5 eV": 0.41}, "shares_at_the_fermi_level_percent": {"Ni 3d": 56, "Ge 4p": 18, "Mn 3d": 15, "Ge 4s": 3, "the rest": 8}, "states_at_the_fermi_level_per_eV_per_atom_of_its_element": {"Ni 3d": 0.59, "Mn 3d": 0.3, "Ge 4s": 0.056, "Ge 4p": 0.37}}, "structure": {"cell": {"a": 5.767}, "sites": [["Ni", "8c", 0.25, 0.25, 0.25], ["Mn", "4a", 0, 0, 0], ["Ge", "4b", 0.5, 0.5, 0.5]], "relaxed_in": "r²SCAN", "starting_structure": "a calculated one from the Materials Project"}, "ground_state": {"method": "r²SCAN", "program": "our DFT code", "energy_above_hull_meV_per_atom": 20, "magnetic_order": "ferromagnetic"}, "notes_on_the_results": {"notes": ["Within 1.5 eV of the Fermi level the density of states, per eV and atom and averaged over about 0.1 eV, is highest (2.07) at −1.45 eV. It stays above half of that from −2.78 to −1.27 eV. Within 1.5 eV of the Fermi level it is lowest (0.32) at +0.90 eV."]}, "run_times": {"this_property": ["Our DFT code, r²SCAN single point with density of states (4 atoms, 11×11×11 k-mesh, 20×20×20 k-mesh for the density of states, spin-polarised): 34 s on 4 vCPUs (Intel Xeon)."]}}